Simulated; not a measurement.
{"formula": "CaMnIn4Se8", "space_group": "R3m", "property": "orbital make-up of the electronic states", "method": {"name": "r²SCAN+rVV10, with Löwdin's projections of the states", "program": "our DFT code", "known_error": "In our tests on 61 crystals, our DFT code and VASP agreed within 0.05 eV on a centre and 1 point on a share nine times in ten, but another choice of orbitals often changes a share by 10 to 60% of itself, and typically moves a centre by 0.1 eV, or by 0.3 for an early metal's d and 0.7 for a metal's p."}, "notes": ["Our DFT code projects the states on free atoms' orbitals, made orthogonal by Löwdin's method, and our own script averages over energy, so counts and shares are approximate.", "A shell's centre is the mean energy of the middle 80% of its filled states, over all its element's atoms, and its marks are the means around their 10% and 90% points. Its count includes its share of the bonds, so a formally empty shell has one too.", "Energies are from the Fermi level, and states are counted down to −12 eV, or −17 for In 5s, In 5p and Se 4p. A shell may have gaps between its marks, so its centre is a mean and needn't be a level. Weight in a distant band can pull a mark far out, and the centre too.", "Densities of states are of both spins, and are converged to about 5%, except beside narrow peaks and in dips. Those at the Fermi level are averaged over about 0.1 eV, so beside a steep edge they take in its tail.", "The rest of the states lies in shells that aren't named, such as most elements' outer s, or in no orbital, as between the atoms. Most metals' empty p shells aren't projected on, so their neighbours' counts and shares take in part of that weight.", "The empty d shell of Ca is projected on for the shares, and not for the counts.", "The d shell of Ca is wide enough to take in part of the neighbours' states, so its weight at the Fermi level can be too high.", "These states are calculated without spin–orbit coupling, which would split In 5p and Se 4p.", "The remaining notes are on the crystal's structure and ground state.", "r²SCAN+rVV10 can give a metal moments that are too large, or that the real one lacks, and can choose the wrong order."], "caution": "The crystal's structure or ground state is in some doubt; see the notes after the results.", "structure": {"cell": {"a": 8.131, "c": 19.661}, "sites": [["Ca", "3a", 0, 0, 0], ["Mn", "3a", 0, 0, 0.3769], ["In", "3a", 0, 0, 0.7615], ["In", "9b", 0.1617, 0.8383, 0.2156], ["Se", "3a", 0, 0, 0.1396], ["Se", "3a", 0, 0, 0.6246], ["Se", "9b", 0.1521, 0.8479, 0.466], ["Se", "9b", 0.1849, 0.8151, 0.9618]], "relaxed_in": "r²SCAN+rVV10", "starting_structure": "a calculated one from the Alexandria database"}, "values": {"filled_shells": {"Mn 3d": {"electrons_per_atom": 5.3, "centre_eV": -2.92, "lower_mark_eV": -4.0, "upper_mark_eV": -1.1}, "In 5s": {"electrons_per_atom": 1.0, "centre_eV": -6.29, "lower_mark_eV": -12.1, "upper_mark_eV": -4.2}, "In 5p": {"electrons_per_atom": 1.6, "centre_eV": null, "lower_mark_eV": null, "upper_mark_eV": -2.0}, "Se 4p": {"electrons_per_atom": 4.7, "centre_eV": -2.62, "lower_mark_eV": -5.2, "upper_mark_eV": -1.1}}, "states_at_the_fermi_level_per_eV_per_atom": 0.041, "mean_states_per_eV_per_atom_in_ranges_from_the_fermi_level": {"−1.5 to 0 eV": 0.48, "−0.3 to 0 eV": 0.23, "0 to 0.3 eV": 0.013, "0 to 1.5 eV": 0.11}, "shares_at_the_fermi_level_percent": {"Se 4p": 65, "Mn 3d": 21, "In 5s": 5, "In 5p": 2, "Ca 3d": 2, "the rest": 5}, "states_at_the_fermi_level_per_eV_per_atom_of_its_element": {"Ca 3d": 0.012, "Mn 3d": 0.12, "In 5s": 0.007, "In 5p": 0.003, "Se 4p": 0.047}}, "ground_state": {"method": "r²SCAN+rVV10", "program": "our DFT code", "energy_above_hull_meV_per_atom": 71, "magnetic_order": "antiferromagnetic"}, "notes_on_the_results": {"notes": ["Part of In 5p lies far down, among the s bands, which pull its lower mark down to −13.2 eV, and can pull its centre too, which comes out at −5.88 eV, so neither is given as a value.", "Within 1.5 eV of the Fermi level the density of states, per eV and atom and averaged over about 0.1 eV, is highest (1.32) at −1.15 eV. Within 1.5 eV of the Fermi level it is lowest (0.013) at +0.20 eV.", "The remaining notes are on the crystal's structure and ground state.", "The ground state's bands, in r²SCAN+rVV10, touch or overlap only slightly, and that functional can close a real gap."]}, "run_times": {"this_property": ["Our DFT code, r²SCAN+rVV10 single point with density of states, 2 runs (28 atoms, 75 k-points, 384-point k-mesh for the density of states, spin-polarised): 6.5 to 9.5 min each on 16 vCPUs (AMD EPYC).", "Of these, the runs added for the analysis of the shells (methods run: r²SCAN+rVV10) used 1.7 vCPU-hours.", "Of these, the runs added for the analysis of the Fermi level (methods run: r²SCAN+rVV10) used 2.5 vCPU-hours.", "A calculation may also rest on runs that weren't added for it."]}}